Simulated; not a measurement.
{"material": "amorphous Ga₇₅Fe₂₅", "nominal_atomic_percent": {"Fe": 25.0, "Ga": 75.0}, "how_its_cells_were_made": "The learned potential PET-OMat-S 1.0 cooled 6 melts of about 100 atoms (starting temperature 1000 to 1200 K) at 8 to 9.1 K/ps, with its pressure corrected to DFT's, to 45% of their starting temperature, and then to 300 K in a few ps. VASP, in r²SCAN at one k-point, with collinear spin from a ferromagnetic start, then relaxed each glass's atoms and volume at 0 K. So fast a quench leaves more disorder than a real glass has, and the composition may really crystallise or unmix.", "cell": "Number 6 of 6. One cell's values scatter about the glass's.", "atoms_in_the_cell": {"Fe": 25, "Ga": 76}, "structure": {"method": "A learned potential's quench, relaxed in r²SCAN by VASP.", "cubic_cell_side_angstrom": 11.714, "positions_angstrom": {"Fe": [[4.46, 2.24, 10.47], [6.22, 4.26, 6.51], [1.72, 2.88, 7.63], [5.08, 6.24, 7.55], [7.29, 8.57, 10.87], [2.27, 5.45, 1.69], [10.94, 10.99, 0.46], [6.83, 1.48, 10.56], [1.75, 6.42, 11.14], [7.87, 2.73, 0.96], [7.92, 11.65, 4.79], [6.53, 11.11, 2.84], [2.68, 9.21, 10.89], [4.41, 10.79, 7.0], [0.41, 8.84, 11.63], [9.53, 4.88, 9.31], [0.33, 0.94, 8.3], [4.84, 4.57, 9.35], [11.44, 1.32, 10.7], [9.33, 3.81, 2.73], [9.32, 2.91, 5.05], [3.57, 7.17, 3.49], [9.01, 10.76, 2.75], [9.17, 10.68, 7.37], [7.3, 4.99, 1.92]], "Ga": [[9.19, 8.23, 6.65], [3.5, 7.04, 9.47], [0.97, 1.12, 1.12], [5.78, 0.97, 0.98], [1.78, 10.35, 1.39], [0.95, 8.09, 9.37], [5.3, 0.16, 8.96], [4.99, 8.89, 11.34], [5.13, 8.57, 7.06], [3.42, 9.85, 8.81], [11.5, 2.65, 6.22], [6.89, 10.84, 10.8], [2.04, 11.15, 6.74], [0.72, 7.88, 6.89], [7.45, 9.23, 4.22], [2.25, 3.32, 3.07], [8.07, 9.35, 8.84], [11.5, 10.28, 7.27], [1.05, 10.94, 10.23], [2.13, 4.7, 9.26], [6.6, 6.94, 3.35], [11.34, 2.3, 3.57], [7.56, 9.39, 1.34], [6.03, 2.6, 8.33], [5.88, 3.05, 2.51], [2.2, 1.99, 5.24], [10.2, 11.26, 9.55], [7.51, 4.52, 4.38], [9.92, 10.14, 4.99], [9.63, 9.15, 11.18], [9.02, 2.63, 10.15], [1.61, 5.85, 4.13], [10.94, 7.69, 4.62], [5.26, 0.16, 4.98], [3.65, 4.62, 11.52], [7.08, 2.06, 5.8], [11.36, 5.84, 10.25], [8.02, 0.7, 8.61], [0.0, 6.76, 1.09], [2.93, 7.84, 1.19], [6.79, 10.7, 6.79], [11.28, 11.49, 3.06], [4.03, 11.44, 2.58], [3.01, 7.02, 6.22], [3.71, 4.18, 7.09], [6.32, 4.04, 11.24], [10.51, 5.08, 4.81], [3.67, 11.55, 11.15], [11.32, 3.29, 9.02], [5.02, 9.0, 2.7], [8.44, 1.5, 3.08], [1.04, 5.05, 6.53], [1.47, 8.59, 3.51], [3.61, 9.43, 5.04], [7.2, 5.03, 8.69], [1.03, 3.77, 11.68], [3.59, 1.36, 7.5], [11.66, 4.57, 2.26], [6.06, 7.31, 9.4], [7.01, 6.82, 0.56], [4.77, 5.41, 2.12], [10.57, 8.89, 2.08], [3.36, 2.2, 1.08], [1.87, 11.25, 4.12], [9.63, 0.97, 6.39], [10.53, 6.2, 7.59], [8.67, 0.39, 0.55], [9.4, 6.38, 2.44], [9.01, 3.91, 7.2], [2.08, 1.84, 9.92], [4.74, 2.91, 4.77], [10.4, 2.5, 0.85], [7.13, 6.75, 6.21], [8.7, 6.87, 10.02], [4.81, 5.62, 4.97], [9.03, 4.8, 0.06]]}}, "density": {"method": "The volume that VASP's r²SCAN gave after the learned potential's quench.", "known_error": "Against 31 measured amorphous metals it was 3% high on average, and its root-mean-square error in a change was 9%.", "g_per_cm3": 6.92}}